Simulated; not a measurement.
{"formula": "Ru2Ge3", "space_group": "Pbcn", "property": "elastic stiffness", "method": {"name": "r²SCAN, from the stresses under strains of about 1% with the atoms relaxed, at 0 K", "program": "dft", "known_error": "In our tests of r²SCAN on semiconductors and insulators without moments, the bulk modulus was typically 6% from the measured one (167 crystals), and the shear modulus 4%, mostly too high (57)."}, "notes": ["The constants are the independent ones, in Voigt's notation, with x along a and y in the plane of a and b.", "The first three moduli are a polycrystal's, as Hill's means of Reuss's and Voigt's bounds, and they give the sound speeds and the Debye temperature. The hydrostatic bulk modulus is a single crystal's, in the limit of zero pressure. The minimum conductivity is Cahill's estimate of what vibrations alone would carry in the same solid fully disordered, at high temperature, and isn't the crystal's.", "An elastically stable crystal can still have unstable vibrations.", "The remaining notes are on the crystal's structure and ground state.", "In an intermetallic compound, boride, carbide or silicide of a transition metal, the gap in r²SCAN can be too wide as well as too narrow."], "structure": {"cell": {"a": 11.462, "b": 9.248, "c": 5.726}, "sites": [["Ru", "4c", 0, 0.0434, 0.25], ["Ru", "4c", 0, 0.5741, 0.25], ["Ru", "8d", 0.2462, 0.1877, 0.2414], ["Ge", "8d", 0.074, 0.2158, 0.9591], ["Ge", "8d", 0.1344, 0.3989, 0.4025], ["Ge", "8d", 0.1749, 0.0666, 0.5878]], "relaxed_in": "r²SCAN", "starting_structure": "a calculated one from the Materials Project"}, "values": {"bulk_modulus_GPa": 185, "shear_modulus_GPa": 105, "young_modulus_GPa": 264, "poisson_ratio": 0.26, "elastically_stable": true, "elastic_constants_GPa": {"C11": 294, "C12": 120, "C13": 123, "C22": 329, "C23": 121, "C33": 315, "C44": 117, "C55": 99.7, "C66": 119}, "density_g_per_cm3": 9.19, "hydrostatic_bulk_modulus_GPa": 185, "bulk_modulus_bounds_GPa": [185, 185], "shear_modulus_bounds_GPa": [104, 105], "universal_anisotropy_index": 0.06, "bulk_over_shear_modulus": 1.77, "young_moduli_along_x_y_z_GPa": [227, 261, 246], "linear_compressibilities_along_x_y_z_per_TPa": [1.98, 1.67, 1.76], "longitudinal_sound_speed_km_per_s": 5.94, "transverse_sound_speed_km_per_s": 3.38, "mean_sound_speed_km_per_s": 3.75, "debye_temperature_K": 451, "minimum_lattice_thermal_conductivity_W_per_m_K": 1.2}, "measured": ["Measured: Debye temperature 435 K (room-temperature modification, 1.5 to 5 K, calorimetric, heat capacity).", "Measured: density 9.23 g/cm³ (orthorhombic)."], "ground_state": {"method": "r²SCAN", "program": "dft", "energy_above_hull_meV_per_atom": 0, "magnetic_order": "none"}, "run_times": {"this_property": ["r²SCAN relaxation in a fixed cell for the elastic constants, 7 runs (40 atoms, 96 k-points): from 57 s (3 steps) to 2.5 min (5 steps) on 16 vCPUs (AMD EPYC), summing to 13 min.", "r²SCAN single point for the elastic constants (40 atoms, 96 k-points): 28 s on 16 vCPUs (AMD EPYC).", "Together these used 3.7 vCPU-hours."]}}